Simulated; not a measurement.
{"formula": "LaSb", "space_group": "Fm-3m", "property": "relaxed structure and ground state", "method": {"name": "revTPSS", "program": "VASP 6.6.1", "in_general": "The crystal is relaxed with density functional theory in VASP, a plane-wave PAW code, using revTPSS, a meta-GGA functional, with spin. DFT starts from a learned potential's guess (PET-MAD or PET-OMat) where that lies near the starting structure, and from the starting structure too where the guess goes far. A few collinear magnetic orders are tried wherever a moment survives, and the relaxation keeps the starting symmetry unless such an order lowers it. All this is at 0 K, for perfectly ordered crystals, without zero-point energy, spin–orbit coupling, a Hubbard U or long-range dispersion forces. VASP gives the energies, forces and stresses, and our own optimiser moves the atoms and the cell, with the stress corrected for the finite cutoff.", "caveats": ["In our tests this functional took one or more elements, which it isn't run on, to energies that seem too low by over 0.1 eV per atom. A compound could do the same."]}, "values": {"volume_Å3_per_atom": 34.36, "density_g_per_cm3": 6.3, "formation_energy_eV_per_atom": -1.319, "band_gap_eV": 0.0, "magnetic_order": "none"}, "structure": {"cell": {"a": 6.502}, "sites": [["La", "4a", 0, 0, 0], ["Sb", "4b", 0.5, 0.5, 0.5]], "relaxed_in": "revTPSS", "starting_structure": "a measured one from the Crystallography Open Database", "before_relaxation": {"space_group": "Fm-3m", "cell": {"a": 6.49}, "sites": [["La", "4a", 0, 0, 0], ["Sb", "4b", 0.5, 0.5, 0.5]]}}, "measured": ["Measured at an unlisted temperature: a = 6.490 Å (Abdusalyamova et al., Journal of the Less-Common Metals 166, 221, 1990; COD 1537613). The relaxed volume is 0.6% larger."], "notes_on_the_results": {"notes": ["Relaxed LaSb: space group Fm-3m, 2 atoms in the primitive cell, 34.36 Å³ per atom, 6.30 g/cm³", "Neighbours: La has 6 Sb at 3.25 Å [octahedron]. Sb has 6 La at 3.25 Å [octahedron].", "Formation energy: −1.319 eV per atom, from double hcp La (space group P6_3/mmc) and rhombohedral Sb (space group R-3m).", "Magnetism: no moments. No lower state came from starting with parallel spins.", "Band gap (revTPSS): none, as the valence and conduction bands overlap, by at least 0.51 eV. The density of states at the Fermi level, averaged over about 0.1 eV, is 0.13 per eV per atom."]}, "run_times": {"this_calculation": ["VASP, revTPSS single point, 3 runs (2 atoms, light settings): from 27 s (8×8×8 k-mesh) to 1.8 min (8×8×8 k-mesh, spin-polarised) on 4 vCPUs, summing to 3.0 min.", "The learned potential PET-OMat, finite-difference Hessian to precondition DFT's relaxation, 2 runs (2 atoms): 8 s each on 4 vCPUs (Intel Xeon).", "VASP, revTPSS relaxation, 2 runs (2 atoms): 3.0 min (9×9×9 k-mesh, 2 steps) and 3.7 min (12×12×12 k-mesh, 3 steps) on 4 vCPUs.", "VASP, revTPSS single point with band energies (2 atoms, 9×9×9 k-mesh, bands at 259 k-points): 3.8 min on 4 vCPUs (AMD EPYC).", "Together these used 55 vCPU-minutes."]}}